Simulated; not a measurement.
{"formula": "CaCuGe2O6", "space_group": "C2/c", "property": "band gap", "method": {"name": "HSE06, without phonons or spin–orbit coupling", "program": "dft", "known_error": "In our tests on nine magnetic oxides of copper, HSE06's gap was always wider than the measured one, by 1.4 eV on average."}, "notes": ["Excitations within a partly filled d shell can absorb light far below this gap.", "Coordinates of k are in the reciprocal axes of the conventional cell.", "The remaining notes are on the crystal's structure and ground state.", "A real form can lie above another if it is made at high pressure or temperature. DFT can also misrank two forms, as r²SCAN puts rutile above anatase, and hcp Co above bcc.", "r²SCAN can choose the wrong magnetic order, or give one to a crystal that really has none."], "caution": "The crystal's structure or ground state is in some doubt; see the notes after the results.", "values": {"band_gap_eV": 3.57, "gap_type": "indirect", "valence_top_at": "zone-boundary point k = (1, 0, 0)", "conduction_bottom_at": "zone-boundary point k = (0, 0, 0.5)", "least_direct_gap_eV": 3.8, "least_direct_gap_at": "zone-boundary point k = (0, 0, 0.5)", "sizes_of_the_largest_moments_within_atomic_spheres_μB": {"Cu": 0.79}}, "structure": {"cell": {"a": 10.281, "b": 9.068, "c": 5.373, "beta": 107.49}, "sites": [["Ca", "4e", 0, 0.197, 0.25], ["Cu", "4e", 0, 0.5955, 0.25], ["Ge", "8f", 0.2181, 0.0988, 0.7879], ["O", "8f", 0.105, 0.4055, 0.1171], ["O", "8f", 0.1422, 0.2623, 0.6626], ["O", "8f", 0.1428, 0.028, 0.0226]], "relaxed_in": "r²SCAN", "starting_structure": "a measured one from the Crystallography Open Database"}, "ground_state": {"method": "r²SCAN", "program": "dft", "energy_above_hull_meV_per_atom": 49, "band_gap_eV": 0.91, "magnetic_order": "antiferromagnetic"}, "notes_on_the_results": {"notes": ["The remaining notes are on the crystal's structure and ground state.", "Another structure of this formula, a measured one (COD 2100248) in space group P2_1/c, lies 12 meV per atom below the crystal."]}, "run_times": {"this_property": ["HSE06 single point with band energies (20 atoms, 36 k-points, bands at 1 k-point, spin-polarised): 87 s on 16 vCPUs (AMD EPYC)."]}}